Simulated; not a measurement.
{"material": "amorphous Hf₅₇Ba₄₃ oxide", "family": "amorphous high-κ oxides", "design": {"base": "Hf", "second": "Ba", "second_percent": 43, "third": null, "third_percent": 0, "fourth": null, "fourth_percent": 0, "nitrogen": 0}, "nominal_atomic_percent": {"Ba": 16.73, "Hf": 22.18, "O": 61.09}, "method": "One cell of this glass, which learned potentials quenched from the melt and DFT then relaxed. One cell's values scatter about the glass's. Springs kept the hot anions from pairing. So fast a quench leaves more disorder than a real glass has, and the composition may really crystallise or unmix. VASP then calculated the cells in r²SCAN+rVV10 at one k-point, without spin. A cell counts as relaxed if no force is over 0.15 eV/Å. A learned potential proposes how the ions follow a strain or a field, and directions in which it slides are pinned. That can leave one cell's modulus a fifth too high. The moduli are Voigt's averages, an upper bound. Neighbours are counted within 1.32 times the cation's usual distance to its three nearest anions, and their means are over the cations. The mean bond length averages each kind of bond's median. The formation energy is from the elements' crystals and molecules, whose runs had their own cutoff and k-meshes, with no correction. The electrons' responses are plain r²SCAN's. The spectrum is of independent electrons on a finer mesh, with the empty bands raised by HSE06's shift. Tauc's line is fitted where α is 30,000 to 200,000 per cm, and no gap is given where it ends well below the cells' lowest transitions. The index is at 633 nm, from ε∞ in a finite field, with that spectrum's dispersion.", "check_against_measurements": {"summary": "Against measurements on dense films and bulk glasses of oxides and oxynitrides, this method's mean error, and its root-mean-square error in a change, were: density 1% low and 5% (45 cases); Young's modulus 18% low and 21% (29 cases); index 1% high and 3% (34 cases); dielectric constant κ 3% low and 37% (76 cases); Tauc gap 13% low and 23% (31 cases, and 1 with no value). Over amorphous materials of all sorts, they were 1% high and 2% for 50 bond lengths, and 1% high and 13% for 53 coordination numbers. No formation energy or thermal conductivity was compared.", "properties": {"density": {"bar": "met", "least_change_taken_as_resolved": "12%"}, "Young's modulus": {"bar": "missed, with an error in a change of 21% (23% among films), against a bar of 11% and 64% for predicting no change", "least_change_taken_as_resolved": "26%"}, "refractive index": {"bar": "missed, with an error in a change of 4.1% among films, against a bar of 3.5% and 19% for predicting no change", "least_change_taken_as_resolved": "7%"}, "dielectric constant κ": {"bar": "missed, with an error in a change of 37% (45% among films), against a bar of 15% and 90% for predicting no change", "least_change_taken_as_resolved": "57%"}, "Tauc gap": {"bar": "missed, with an error in a change of 23%, against a bar of 9% and 39% for predicting no change", "least_change_taken_as_resolved": "26%"}, "mean bond length": {"bar": "missed, with an error in a change of 2.7% among films, against a bar of 2% and 22% for predicting no change", "least_change_taken_as_resolved": "4%"}, "mean coordination number": {"bar": "missed, with an error in a change of 13% (15% among films), against a bar of 10% and 69% for predicting no change", "least_change_taken_as_resolved": "17%"}}}, "atoms_in_the_cell": {"Ba": 17, "Hf": 22, "O": 61}, "density_g_per_cm3": 7.126, "youngs_modulus_gpa": 71.516, "mean_coordination": 6.154, "mean_bond_length_angstrom": 2.393, "formation_energy_ev_per_atom": -3.547, "static_dielectric_constant": 14.975, "refractive_index": 1.913, "tauc_gap_ev": 5.086, "bulk_modulus_gpa": 75.514, "shear_modulus_gpa": 26.642, "electronic_dielectric_constant": 3.558, "hse06_gap_between_levels_at_gamma_ev": 4.67, "failures": [], "structure_from_the_learned_potential": {"cubic_cell_side_angstrom": 11.91, "positions_angstrom": {"Ba": [[7.296, 10.762, 3.565], [1.052, 5.945, 5.334], [3.493, 8.9, 6.382], [11.612, 6.117, 0.642], [7.217, 7.109, 0.494], [10.3, 0.354, 9.598], [3.46, 3.14, 8.93], [11.213, 3.379, 8.046], [0.265, 10.371, 2.504], [10.186, 9.49, 6.702], [6.486, 0.495, 0.01], [6.376, 6.4, 3.914], [5.853, 6.422, 8.712], [1.903, 1.018, 0.03], [1.071, 9.156, 10.043], [0.723, 1.552, 4.425], [3.546, 3.296, 3.265]], "Hf": [[7.824, 3.211, 8.952], [1.396, 5.98, 8.931], [9.594, 6.734, 9.567], [6.131, 3.529, 6.197], [4.358, 9.561, 0.262], [1.572, 0.042, 7.885], [3.501, 6.352, 0.114], [4.336, 0.825, 6.193], [3.09, 7.995, 2.787], [9.82, 1.184, 2.17], [9.06, 1.673, 5.582], [5.368, 3.789, 0.202], [8.866, 5.632, 6.4], [3.65, 11.21, 2.994], [7.187, 11.786, 7.45], [7.223, 9.595, 9.777], [7.242, 3.09, 2.807], [8.875, 3.789, 0.02], [4.46, 10.917, 9.044], [9.704, 7.869, 3.398], [10.55, 4.299, 3.58], [10.002, 9.799, 0.128]], "O": [[8.568, 5.063, 8.555], [10.281, 2.18, 3.958], [2.306, 0.291, 6.024], [9.798, 7.044, 7.574], [2.317, 5.518, 10.629], [5.624, 2.444, 1.745], [3.38, 8.16, 11.102], [8.267, 3.354, 6.536], [1.544, 4.559, 7.661], [2.762, 9.658, 4.037], [5.189, 10.85, 1.801], [10.52, 8.42, 1.514], [2.629, 10.308, 8.399], [7.255, 4.511, 1.247], [10.321, 3.835, 1.521], [8.464, 11.666, 5.84], [8.601, 10.661, 10.91], [5.294, 11.031, 6.976], [7.872, 8.263, 2.719], [5.212, 5.673, 11.108], [11.723, 0.958, 1.87], [6.707, 5.554, 6.297], [3.699, 0.769, 8.234], [4.791, 0.043, 4.41], [8.42, 2.013, 1.021], [10.554, 4.773, 5.71], [6.375, 1.48, 6.317], [7.754, 7.654, 9.812], [6.259, 9.437, 11.586], [11.495, 5.896, 9.598], [0.688, 3.965, 3.857], [5.962, 3.705, 8.247], [2.727, 9.824, 1.534], [7.019, 3.269, 10.813], [8.509, 4.392, 3.782], [4.062, 4.839, 1.384], [8.193, 10.163, 8.095], [4.148, 2.852, 6.09], [11.899, 10.814, 8.156], [1.032, 1.469, 9.149], [4.081, 2.552, 11.305], [8.743, 7.109, 5.055], [10.773, 1.436, 6.488], [2.585, 0.839, 2.536], [9.567, 2.971, 10.201], [10.66, 9.325, 4.249], [5.917, 3.778, 4.162], [6.347, 11.596, 9.43], [10.924, 6.249, 3.212], [9.231, 5.692, 11.354], [8.272, 1.351, 8.311], [1.807, 7.502, 7.815], [11.627, 10.749, 11.629], [8.024, 1.372, 3.592], [2.005, 6.894, 1.581], [3.825, 11.107, 10.964], [3.516, 6.956, 4.402], [4.654, 7.769, 1.59], [9.431, 11.169, 1.805], [10.379, 8.349, 10.587], [5.378, 9.098, 8.876]]}}, "structure_relaxed_by_dft": {"cubic_cell_side_angstrom": 11.903, "positions_angstrom": {"Ba": [[7.302, 10.804, 3.495], [1.0, 6.007, 5.312], [3.495, 8.909, 6.358], [11.573, 6.132, 0.651], [7.243, 7.104, 0.51], [10.268, 0.313, 9.528], [3.441, 3.126, 8.914], [11.203, 3.375, 8.063], [0.268, 10.409, 2.517], [10.194, 9.45, 6.703], [6.419, 0.516, 11.889], [6.368, 6.435, 3.932], [5.804, 6.423, 8.731], [1.9, 0.99, 0.028], [1.046, 9.137, 10.043], [0.738, 1.584, 4.457], [3.512, 3.334, 3.278]], "Hf": [[7.815, 3.204, 8.929], [1.406, 5.996, 8.882], [9.59, 6.719, 9.587], [6.11, 3.535, 6.192], [4.37, 9.546, 0.257], [1.592, 0.023, 7.885], [3.51, 6.352, 0.08], [4.35, 0.808, 6.183], [3.068, 7.985, 2.753], [9.834, 1.29, 2.185], [9.027, 1.656, 5.629], [5.357, 3.785, 0.204], [8.845, 5.629, 6.415], [3.642, 11.189, 2.994], [7.189, 11.755, 7.431], [7.242, 9.588, 9.783], [7.213, 3.111, 2.811], [8.823, 3.741, 0.015], [4.477, 10.899, 9.034], [9.712, 7.868, 3.408], [10.517, 4.282, 3.621], [10.001, 9.842, 0.166]], "O": [[8.583, 5.045, 8.556], [10.281, 2.189, 4.016], [2.317, 0.252, 6.015], [9.814, 7.024, 7.594], [2.424, 5.495, 10.512], [5.59, 2.461, 1.765], [3.389, 8.162, 11.055], [8.234, 3.38, 6.52], [1.515, 4.567, 7.614], [2.735, 9.633, 4.025], [5.178, 10.846, 1.787], [10.506, 8.432, 1.531], [2.64, 10.282, 8.417], [7.226, 4.506, 1.237], [10.249, 3.695, 1.569], [8.457, 11.621, 5.813], [8.595, 10.671, 10.93], [5.302, 11.004, 6.976], [7.872, 8.287, 2.743], [5.259, 5.691, 11.141], [11.737, 1.01, 1.899], [6.692, 5.563, 6.31], [3.712, 0.752, 8.209], [4.808, 11.859, 4.427], [8.34, 1.986, 1.03], [10.531, 4.76, 5.715], [6.377, 1.474, 6.301], [7.751, 7.636, 9.806], [6.277, 9.418, 11.586], [11.52, 5.923, 9.632], [0.67, 3.996, 3.851], [5.947, 3.694, 8.243], [2.733, 9.813, 1.523], [7.01, 3.266, 10.797], [8.476, 4.439, 3.777], [3.979, 4.799, 1.328], [8.251, 10.188, 8.129], [4.136, 2.837, 6.082], [0.008, 10.782, 8.157], [1.053, 1.456, 9.153], [4.136, 2.504, 11.259], [8.764, 7.13, 5.085], [10.757, 1.426, 6.522], [2.586, 0.844, 2.571], [9.537, 2.919, 10.192], [10.751, 9.265, 4.267], [5.89, 3.812, 4.166], [6.367, 11.595, 9.409], [10.881, 6.226, 3.185], [9.229, 5.647, 11.352], [8.29, 1.37, 8.199], [1.778, 7.515, 7.743], [11.641, 10.763, 11.625], [8.025, 1.428, 3.629], [1.992, 6.897, 1.517], [3.869, 11.107, 10.962], [3.515, 6.941, 4.363], [4.645, 7.744, 1.562], [9.476, 11.224, 1.817], [10.347, 8.345, 10.623], [5.414, 9.089, 8.871]]}}, "run_times": ["melt and quench on the learned potential PET-MAD-S 1.6 (with VASP's single points, to correct its pressure), 6 runs (98 to 100 atoms): 6,244 to 13,616 s each on 4 vCPUs (AMD EPYC, Intel Xeon).", "r²SCAN+rVV10 relaxation in VASP, 6 runs (98 to 100 atoms): 515 to 1,794 s each on 16 vCPUs (AMD EPYC).", "r²SCAN response to a field in VASP, 4 runs (98 to 100 atoms): 1,176 to 2,937 s each on 16 vCPUs (AMD EPYC, Intel Xeon).", "r²SCAN+rVV10 force constants in VASP, 4 runs (98 to 100 atoms): 730 to 902 s each on 16 vCPUs (AMD EPYC, Intel Xeon).", "r²SCAN+rVV10 elastic constants in VASP, 5 runs (98 to 100 atoms): 1,312 to 3,896 s each on 16 vCPUs (AMD EPYC, Intel Xeon).", "HSE06 levels in VASP, 4 runs (98 to 100 atoms): 269 to 463 s each on 16 vCPUs (AMD EPYC, Intel Xeon).", "r²SCAN optical spectrum in VASP, 4 runs (98 to 100 atoms): 933 to 1,722 s each on 16 vCPUs (AMD EPYC).", "r²SCAN+rVV10 elastic constants in VASP, with no result: 2,004 s on 16 vCPUs (AMD EPYC)."]}